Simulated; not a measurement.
{"formula": "TlInTe2", "space_group": "I4/mcm", "property": "core-level shift in X-ray photoemission", "of": {"line": "In 3d", "reference": "indium, in space group 139"}, "method": {"name": "r²SCAN without spin–orbit coupling, with a core electron taken out of one atom in a supercell of 32 atoms, and the valence electrons relaxed (ΔSCF). Our own script subtracts the reference crystal's result", "program": "VASP 6.6.1, with our DFT code and pydefect 0.10.1 for a charged supercell's images", "known_error": "In our tests on 31 lines of mostly covalent crystals with a gap and no oxygen or halogen, it missed the measured shifts by 0.3 eV on average, usually too high, and by about 0.9 in diamond, AlN and ZnS, while in ionic oxides most shifts were about 1 eV too high."}, "notes": ["The hole leaves the supercell charged. The screening part includes a correction of +0.18 eV for its periodic images, with the electrons' permittivity of 10.8 to 12.1 that our DFT code gives in r²SCAN.", "Counted from the valence band's top, as the known error's measurements of such crystals are too, a shift tells as much of that top as of the atom's charge. Counted from the Fermi level, as most spectra are, the line would lie higher by up to that top's real distance from the conduction band. The top is r²SCAN's, whose error differs between kinds of state, so a small shift between two crystals with unlike tops may be the functional's.", "If the valence band's top is mainly of the p states of Te, spin–orbit coupling would raise it, and the shift with it, by tenths of an eV.", "A positive shift is a higher binding energy than the reference's. The initial-state part is from the level's depth in the ground state, and the screening part is positive where the hole is screened less well than in the reference. Satellites, vibrations and surfaces are left out.", "The level's depth is from the crystal's own cell, and the screening part from two runs of the supercell with the same settings, with the hole and without. There the hole's atom is a species of its own, and the others may have softer PAW files.", "The reference was calculated at its measured structure.", "The remaining notes are on the crystal's structure and ground state.", "Without spin–orbit coupling, a narrow gap in r²SCAN+rVV10 of a compound of Sb, Te, Hg or Tl can be too wide as well as too narrow."], "structure": {"cell": {"a": 8.524, "c": 7.22}, "sites": [["Tl", "4a", 0, 0, 0.25], ["In", "4b", 0, 0.5, 0.25], ["Te", "8h", 0.1803, 0.6803, 0]], "relaxed_in": "r²SCAN+rVV10", "starting_structure": "a measured one from the Crystallography Open Database"}, "values": {"binding_energy_from_the_valence_band_top_eV": 444.32, "binding_energy_shift_eV": 0.42, "initial_state_part_eV": -0.11, "screening_part_eV": 0.53, "counted_from": "the valence band's top", "reference_counted_from": "the Fermi level"}, "ground_state": {"method": "r²SCAN+rVV10", "program": "our DFT code", "energy_above_hull_meV_per_atom": 0, "magnetic_order": "none"}, "run_times": {"this_property": ["Our DFT code, r²SCAN DFPT permittivity and Born charges with their ground state (8 atoms, 5×5×5 k-mesh, 8×8×8 k-mesh for the density and further k-points of its own for the field's response): 43 s on 16 vCPUs (AMD EPYC).", "pydefect, image-charge correction: 3 s on 4 vCPUs (Intel Xeon).", "Its runs, timed or not, include those on its reference."]}}